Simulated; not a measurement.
{"formula": "WCrMnGa", "space_group": "F-43m", "property": "optical response and colour of a metal", "method": {"name": "r²SCAN", "program": "dft", "known_error": "In our tests on 21 metals, its reflectance near 633 nm missed the measured one by 4 percentage points in the median, but by 19 to 28 in copper, TiN and AuAl₂, and in an earlier test by 38 in VN."}, "notes": ["The spectrum is that of independent particles, without local fields or spin–orbit coupling. The free electrons' damping isn't calculated, but taken as 0.1 eV. The transitions between bands are smeared by 0.1 eV, and their lifetimes, which would smooth peaks and dips, are left out.", "A reflectance is a flat surface's at normal incidence, and the colour is that of its mirror reflection in daylight. They and ε are means over polarisations. The film is free-standing and has that mean ε, and the sunlight is AM1.5G. The sphere is far smaller than the wavelength, and a value for a range is a mean over photon energy.", "These are the figures of the magnetic order that is given, and can change much with that order. The plasma energy and colour can be far off if the moments are false.", "The lowest plasmon is taken as the first energy at which ε₁ rises through zero with an ε₂ under 2, or under 5 if that zero is sharp. The strongest peak of energy loss can lie far higher. Over 8 eV ε₁ often grazes zero, so the plasmon can be many eV wide, and another zero could have counted. Its energy hasn't been tested against measurement.", "The remaining notes are on the crystal's structure and ground state.", "r²SCAN puts the magnetic metals Cr, Fe and Co too low in energy beside many of their compounds, so one that has been made can seem unstable, most of all where that element is among its competing phases.", "r²SCAN can give a metal moments that are too large, or that the real one lacks, and can choose the wrong order."], "structure": {"cell": {"a": 5.934}, "sites": [["W", "4a", 0, 0, 0], ["Cr", "4c", 0.25, 0.25, 0.25], ["Mn", "4d", 0.75, 0.75, 0.75], ["Ga", "4b", 0.5, 0.5, 0.5]], "relaxed_in": "r²SCAN", "starting_structure": "a calculated one from the Open Quantum Materials Database"}, "values": {"unscreened_plasma_energy_of_free_electrons_eV": 2.74, "lowest_plasmon_eV": 21.69, "interband_onset_eV": null, "reflectance_percent": {"450 nm": 61, "550 nm": 57, "633 nm": 53, "650 nm": 53}, "permittivity_at_633_nm": {"ε1": 25, "ε2": 24}, "interband_ε2": {"0.5 eV": 30, "0.75 eV": 12, "1 eV": 13, "1.25 eV": 12, "1.5 eV": 18, "2 eV": 24, "3 eV": 37, "5 eV": 12}, "colour_CIELAB": {"L*": 80, "a*": -2, "b*": -4, "C*": 4}, "sunlight_absorbed_by_an_opaque_piece_percent": 46, "daylight_through_a_10_nm_film_percent": 12, "absorption_of_a_small_sphere_in_water_um2_per_um3": {"400 to 700 nm": 5.4, "700 to 1350 nm": 2.0}, "mean_interband_ε2_from_800_to_2500_nm": 15}, "ground_state": {"method": "r²SCAN", "program": "dft", "energy_above_hull_meV_per_atom": 207, "magnetic_order": "ferrimagnetic"}, "notes_on_the_results": {"notes": ["The mean ε₁ first rises through zero at 0.64 eV, but with an ε₂ of 21 that is too damped to count as a plasmon. The lowest zero that is sharp, or has little loss, is the plasmon at 21.69 eV.", "Up to 8 eV, the mean ε₂ of the transitions between bands has a local peak of 38 at 2.8 eV. It is already over 1 at 0.3 eV, the lowest energy that is looked at, so no onset is given. A clear window, in which it stays under 1 just above the plasmon, is looked for only where the plasmon lies under 5 eV.", "Between 0.5 and 5 eV, a small sphere of it in water absorbs with its most prominent peak at 0.69 eV, where its cross-section for each volume is 3.7 μm² per μm³ and ε is 3.9 + 17i. By 5 eV that cross-section has risen further, to 45. The sphere's plasmon needs ε₁ near −3.5 and a small ε₂."]}, "run_times": {"this_property": ["r²SCAN single point with independent-particle optics (4 atoms, 16×16×16 k-mesh, 63 bands, k·p interpolation between the k-points, spin-polarised): 91 s on 4 vCPUs (Intel Xeon)."]}}